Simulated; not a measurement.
{"formula": "MgBeSn2As4", "space_group": "I-4", "property": "surface energy and band edges", "of": {"face": "(0 0 1)", "terminations": ["half a plane of As, with BeSn at 1.36 Å beneath it as cut", "half a plane of As, with MgSn at 1.57 Å beneath it as cut"]}, "method": {"name": "r²SCAN+rVV10 on a slab, with HSE06 for the band edges that are marked so", "program": "dft", "known_error": "In our tests on ten faces, ionisation energies were on average 0.4 eV off in HSE06 and 0.8 in r²SCAN, and up to 1.1 and 1.7 too low (MgO), and seven faces' affinities 0.3 and 0.4 eV off on average, and up to 0.9 and 1.2; the surface energy is untested."}, "notes": ["The band edges are the crystal's own, and leave out the face's states in the gap, which either side may hold.", "The cut leaves half of one plane on each side, and a face that ends in a whole plane can have very different values.", "The cut breaks 6.0 Sn–As (2.61 to 2.63 Å), 3.0 Be–As (2.28 Å) and 3.0 Mg–As (2.57 Å) bonds per nm², for the two new faces together.", "The slab's two sides differ, so its energy and stress are their means, and any pair of numbers is in the order of the terminations.", "The slab is bare and stoichiometric. A learned potential (PET-OMat) chose its cut and starting positions, from which r²SCAN+rVV10 relaxed it, with its middle held. A reconstruction may have been missed.", "The remaining notes are on the crystal's structure and ground state.", "With spin–orbit coupling a gap in r²SCAN+rVV10 is usually too narrow, so it needn't be nearer the real one than the gap without."], "caution": "Some of these results are doubtful; see the notes after them.", "structure": {"cell": {"a": 5.787, "c": 11.729}, "sites": [["Mg", "2a", 0, 0, 0], ["Be", "2c", 0, 0.5, 0.25], ["Sn", "2b", 0, 0, 0.5], ["Sn", "2d", 0, 0.5, 0.75], ["As", "8g", 0.2217, 0.273, 0.1341]], "relaxed_in": "r²SCAN+rVV10", "starting_structure": "a calculated one from the Open Quantum Materials Database", "slab": {"atoms": 64, "thickness_A": 23.5, "surface_cell": {"a": 5.79, "b": 11.57, "gamma": 90.0}}}, "values": {"mean_surface_energy_J_per_m2": 0.93, "ionisation_energy_eV": [5.35, 5.24], "electron_affinity_eV": [4.43, 4.31], "ionisation_energy_hse06_eV": [5.51, 5.39], "electron_affinity_hse06_eV": [4.24, 4.12], "filled_surface_states_above_valence_top_eV": 0.11, "empty_surface_states_below_conduction_bottom_eV": 0.27, "mean_tensile_surface_stress_averaged_over_directions_N_per_m": 0.9, "outer_atoms_move_out_from_slab_middle_A": [{"As": -0.05}, {"As": 0.15}]}, "ground_state": {"method": "r²SCAN+rVV10", "program": "dft", "energy_above_hull_meV_per_atom": 23, "magnetic_order": "none"}, "notes_on_the_results": {"notes": ["Relaxing forms new As–As bonds of 2.46 Å.", "It moves Sn atoms by up to 1.2 Å, so the values are of a face that has rearranged, and may no longer end as it was cut.", "The values leave out spin–orbit coupling, which takes the crystal's gap from 0.92 to 0.82 eV, and can move both band edges.", "The remaining notes are on the crystal's structure and ground state.", "At its size, the gap in r²SCAN+rVV10 is typically 20 to 40% too narrow, by our tests, and can be under half the real one."]}, "run_times": {"this_property": ["The learned potential PET-OMat, first guess at the structure, which DFT may not use (8 atoms): 11 s on 4 vCPUs (AMD EPYC).", "The learned potential PET-OMat, screening and relaxations of candidate slabs, 3 runs (at most 128 atoms): from 89 s (1 face) to 7.9 min (14 faces) on 16 vCPUs (AMD EPYC), summing to 11 min.", "r²SCAN+rVV10 single point, 21 runs: from 14 s (24 atoms, 9 k-points, cell with vacuum) to 4.3 min (64 atoms, 50 k-points, cell with vacuum) on 16 vCPUs (AMD EPYC), summing to 26 min.", "r²SCAN+rVV10 single point, 2 runs (8 atoms): 18 s (144 k-points) and 19 s (140 k-points) on 4 vCPUs (AMD EPYC).", "r²SCAN+rVV10 relaxation in a fixed cell, 7 runs (cell with vacuum): from 34 s (24 atoms, 16 k-points, 5 steps) to 4.5 min (64 atoms, 21 k-points, 8 steps) on 16 vCPUs (AMD EPYC), summing to 13 min.", "r²SCAN+rVV10 single point with band energies, 2 runs (cell with vacuum): 67 s (40 atoms, 16 k-points, bands at 20 k-points) and 3.1 min (64 atoms, 15 k-points, bands at 22 k-points) on 16 vCPUs (AMD EPYC).", "r²SCAN+rVV10 single point with band energies, 2 runs (8 atoms, bands at 1 k-point): 7 s (75 k-points) and 12 s (5×5×5 k-mesh) on 4 vCPUs (AMD EPYC).", "HSE06 single point with band energies (8 atoms, 75 k-points, bands at 2 k-points): 17 s on 16 vCPUs (AMD EPYC).", "HSE06 single point, 3 runs (cell with vacuum): from 70 s (24 atoms, 9 k-points) to 8.7 min (48 atoms, 8 k-points) on 16 vCPUs (AMD EPYC), summing to 13 min.", "Together these used 18 vCPU-hours.", "These runs were for 4 cuts of its faces together."]}}